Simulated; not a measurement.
{"formula": "Na4FeRhO6", "space_group": "C2", "property": "band gap", "method": {"name": "HSE06, without phonons or spin–orbit coupling", "program": "dft", "known_error": "In our tests on 44 magnetic insulators of 3d metals, HSE06 missed the measured gap, mostly an edge of absorption, by 0.7 eV on average, and was usually too wide."}, "notes": ["The least direct gap is taken within one spin.", "HSE06's band edges were sought on its k-mesh, at points where the ground state's bands lie at or near their edges, and where its own levels pointed to a narrower gap. So a place that symmetry doesn't fix is usually taken from those bands, and is only rough.", "An atomic sphere holds only a third to three quarters of a 4d or 5d ion's spin.", "Coordinates of k are in the reciprocal axes of the conventional cell.", "The remaining notes are on the crystal's structure and ground state.", "r²SCAN+U can choose the wrong magnetic order, or give one to a crystal that really has none."], "caution": "Some of these results are doubtful; see the notes after them.", "structure": {"cell": {"a": 5.359, "b": 9.282, "c": 5.618, "beta": 109.02}, "sites": [["Na", "2a", 0, 0, 0], ["Na", "2a", 0, 0.3173, 0], ["Na", "2a", 0, 0.6572, 0], ["Na", "2b", 0, 0.1588, 0.5], ["Fe", "2b", 0, 0.825, 0.5], ["Rh", "2b", 0, 0.4914, 0.5], ["O", "4c", 0.1997, 0.6553, 0.7075], ["O", "4c", 0.2492, 0.8458, 0.2927], ["O", "4c", 0.2617, 0.9743, 0.704]], "relaxed_in": "r²SCAN+U (U = 2.5 eV on Fe)", "starting_structure": "a guess, made by putting other elements into another crystal's structure, and relaxing or resizing it with learned potentials"}, "values": {"band_gap_eV": 1.13, "gap_type": "indirect", "valence_top_at": "near k = (0.2, 1, −0.4)", "conduction_bottom_at": "zone-boundary point k = (0, 1, 0)", "least_direct_gap_eV": 1.22, "least_direct_gap_at": "near k = (0.05, 1, −0.11)", "sizes_of_the_largest_moments_within_atomic_spheres_μB": {"Fe": 4.03, "Rh": 1.04}}, "ground_state": {"method": "r²SCAN+U", "program": "dft", "energy_above_hull_meV_per_atom": 15, "band_gap_eV": 0.0, "magnetic_order": "ferrimagnetic", "kind_of_order_is_decided_in_this_method": false}, "notes_on_the_results": {"notes": ["Both edges belong to the majority spin.", "HSE06 can hold up moments and open a false gap in a compound of a 4d or 5d metal that is really a metal, as many ruthenates and molybdates are.", "The structure was relaxed as a metal's, since r²SCAN+U leaves it no gap.", "The remaining notes are on the crystal's structure and ground state.", "The magnetic order is undecided, since the lowest states are too close to rank with confidence.", "The crystal comes out as a metal with its U, which suits insulators: a U favours moments, and an order of charges or orbitals that would open a gap can be missed.", "The ground state leaves out spin–orbit coupling, which is strong on Rh, and can change or remove the moments, and with them the order and any gap."]}, "run_times": {"this_property": ["HSE06 single point with band energies, 3 runs (12 atoms, 5×5×5 k-mesh, spin-polarised): from 90 s (bands at 13 k-points) to 1.8 min (bands at 5 k-points) on 16 vCPUs (Intel Xeon), summing to 5.1 min."]}}